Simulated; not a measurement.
{"formula": "Ag5BiSe4", "space_group": "C2/m", "property": "relaxed structure and formation energy", "method": {"name": "r²SCAN", "program": "dft", "known_error": "On compounds other than oxides and halides in our tests, it missed measured formation enthalpies by 0.06 eV per atom and volumes by 1.6% on average. Its competing phases and elements may have used any of our builds. Put on one zero, their energies agreed within 0.13 meV per atom in nine of ten, but about one magnetic run in fifty ended in another state."}, "notes": ["The hull is built from a list of measured and predicted phases of these elements, in the same method. Most of those were relaxed by a learned potential and then loosely by DFT, which in a few left the potential's cell as it was.", "In our tests the cohesive energies of 22 transition metals missed by 0.4 eV per atom on average, and a compound carries its elements' errors in proportion.", "Without spin–orbit coupling, which lowers free atoms of Tl, Pb, Bi and Po, the cohesive energy is too high.", "A label such as Ag1 counts that element's sites, in the structure's order.", "The formation energy is relative to fcc Ag, rhombohedral Bi and trigonal Se.", "Our list of phases has no other structure of this formula, so none was compared.", "r²SCAN puts Cu's and Ag's filled d levels too high, so such a compound's gap is typically 0.6 to 1.1 eV too narrow, and can close."], "caution": "Some of these results are doubtful; see the notes after them.", "structure": {"cell": {"a": 17.006, "b": 4.129, "c": 6.738, "beta": 103.32}, "sites": [["Ag", "2a", 0, 0, 0], ["Ag", "4i", 0.2994, 0, 0.8286], ["Ag", "4i", 0.3055, 0, 0.3998], ["Bi", "2c", 0, 0, 0.5], ["Se", "4i", 0.1494, 0, 0.8349], ["Se", "4i", 0.4367, 0, 0.7331]], "relaxed_in": "r²SCAN", "before_relaxation": {"source": "a calculated one from the Alexandria database", "space_group": "C2/m", "cell": {"a": 16.781, "b": 4.37, "c": 6.854, "beta": 102.46}, "sites": [["Ag", "2a", 0, 0, 0], ["Ag", "4i", 0.2904, 0, 0.7638], ["Ag", "4i", 0.3339, 0, 0.3659], ["Bi", "2c", 0, 0, 0.5], ["Se", "4i", 0.1482, 0, 0.842], ["Se", "4i", 0.4396, 0, 0.7384]]}}, "values": {"formation_energy_eV_per_atom": -0.14, "energy_above_hull_meV_per_atom": 68, "cohesive_energy_eV_per_atom": 2.81, "band_gap_eV": 0.1, "gap_is_direct": false, "least_direct_gap_eV": 0.52, "density_g_per_cm3": 7.68, "volume_Å3_per_atom": 23.02, "magnetic_order": "none", "formation_energy_with_spin_orbit_eV_per_atom": -0.112, "band_gap_with_spin_orbit_eV": 0.0, "states_at_fermi_level_with_spin_orbit_per_eV_per_atom": 0.002, "dimensions_of_bonding": 3, "is_polar": false, "nearest_neighbours_Å": {"Ag–Se": 2.56, "Bi–Se": 2.94}, "neighbours": {"Ag1": "6 Se (4 at 2.79 and 2 at 3.00 Å) and 2 Bi at 3.37 Å [AgSe₆ octahedron, angles 84 to 96°]", "Ag2": "4 Se (2 at 2.56 and 2 at 3.04 Å, the nearest two 167° apart) and 3 Ag (1 at 2.91 and 2 at 2.92 Å) [AgSe₄, with angles of 85, 94, 96 and 167°]", "Ag3": "3 Se (1 at 2.78 and 2 at 2.81 Å) and 5 Ag (1 at 2.91, 2 at 2.92 and 2 at 3.29 Å)", "Bi": "6 Se (4 at 2.94 and 2 at 2.98 Å) and 2 Ag at 3.37 Å [BiSe₆ octahedron]", "Se1": "6 Ag at 2.56 to 3.04 Å and 1 Bi at 2.98 Å", "Se2": "4 Ag (1 at 2.56, 1 at 2.78 and 2 at 2.79 Å) and 2 Bi at 2.94 Å"}, "lowest_mixture_of_other_formulas": [{"formula": "Ag2Se", "space_group": "P2_12_12_1", "share_of_atoms": 0.6, "formation_energy_eV_per_atom": -0.132, "structure_is_from": "the Materials Project"}, {"formula": "AgBiSe2", "space_group": "R-3m", "share_of_atoms": 0.4, "formation_energy_eV_per_atom": -0.322, "structure_is_from": "the Materials Project"}], "energy_above_that_mixture_meV_per_atom": 68}, "notes_on_the_results": {"notes": ["DFT reaches this structure both by itself and after a learned potential has taken the relaxation's first steps. No distortion of lower symmetry was looked for, except any that an order of spins or orbitals brings, so the crystal may be unstable against one.", "The values with spin–orbit coupling rest on a further run, with no atom moved. All the others leave it out. In our tests on four compounds of Pb, formation energies lay 0.12 eV per atom below measured enthalpies on average without the coupling, and 0.03 below with it. The states at the Fermi level that it has with the coupling are averaged over about 0.1 eV, and the mesh of k-points doesn't resolve so few.", "With a gap as narrow as this crystal's, r²SCAN can put the wrong valley lowest, as it does in Ge.", "In a separate calculation of its elastic constants at 0 K, a strain lowered the structure's energy, so it came out mechanically unstable. These values are for it undistorted.", "The crystal's relaxation moved far from the starting structure.", "Through its 6 Se, Ag1 shares faces with 2 Bi, edges with 6 Ag, and corners with 10 Ag (Ag–Se–Ag 125 to 160°) and 4 Bi. Through its 4 Se, Ag2 shares edges with 5 Ag, and corners with 8 Ag (Ag–Se–Ag 66 to 160°) and 5 Bi. Through its 3 Se, Ag3 shares edges with 1 Ag and 2 Bi, and corners with 11 Ag (Ag–Se–Ag 66 to 148°). Through its 6 Se, Bi shares faces with 2 Ag, edges with 4 Ag and 2 Bi, and corners with 14 Ag.", "No moments survive from a start with parallel spins.", "The band gap is indirect, from a point near k = (0, 0.21, 0.49) to a point near k = (0, 0.2, 0). The least direct gap lies at a point near k = (0.12, 0, −0.28). Here k is in the reciprocal axes of the conventional cell.", "With spin–orbit coupling any gap is at most 0.05 eV."]}, "run_times": {"relaxation_and_ground_state": ["The learned potential PET-MAD, first guess at the structure, which DFT may not use (10 atoms): 14 s on 4 vCPUs (Intel Xeon).", "r²SCAN single point, 8 runs (10 atoms): from 9 s (60 k-points) to 24 s (192 k-points) on 4 vCPUs (AMD EPYC), summing to 2.4 min.", "r²SCAN relaxation (10 atoms, 96 k-points, 8 steps): 15 s on 16 vCPUs (AMD EPYC).", "r²SCAN relaxation (10 atoms, 48 k-points, 8 steps): 26 s on 4 vCPUs (AMD EPYC).", "r²SCAN single point with band energies, 2 runs (10 atoms, 135 k-points): 8 s (bands at 53 k-points) and 12 s (bands at 173 k-points) on 16 vCPUs (AMD EPYC).", "r²SCAN single point with band energies (10 atoms, 135 k-points, bands at 40 k-points): 13 s on 4 vCPUs (AMD EPYC).", "r²SCAN+SOC single point with band energies (10 atoms, 60 k-points, bands at 14 k-points): 16 s on 16 vCPUs (AMD EPYC).", "r²SCAN+SOC single point with density of states (10 atoms, 100 k-points, 800-point k-mesh for the density of states): 3.3 min on 16 vCPUs (AMD EPYC).", "Together these used 79 vCPU-minutes."]}}